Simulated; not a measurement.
{"series": "Loss of iPr-fmd from M(iPr-fmd)3 as a radical, in the gas", "what_changes": "the central atom, M", "about": "These values are gathered from the members' own records, and the series may have further members that aren't given here. A pair of members is compared in the methods that have both. The methods disagree on it if two put it in opposite orders, each by more than any stated margin, and it's otherwise too close to tell if one is within that margin. Signs are counted likewise. A percentage is null where the mean size is within the margin. Agreement between methods doesn't show that they're right.", "quantities": [{"quantity": "the reaction's enthalpy at 298 K, in kJ/mol", "methods_and_checks": [{"for": ["Sc(iPr-fmd)3", "Y(iPr-fmd)3", "La(iPr-fmd)3", "Cr(iPr-fmd)3", "Fe(iPr-fmd)3", "Ru(iPr-fmd)3", "Co(iPr-fmd)3", "Ir(iPr-fmd)3"], "about": "Single points, in Gaussian bases, on PBE0-D3(BJ) structures, with shared vibrational and spin–orbit terms. CCSD(T) is in a triple-zeta basis, with MP2's correction to quadruple zeta. A member may never have been made. The check that follows covers only the members that are marked as within it. On 30 measured transition metals' bond enthalpies (nearly all to F, Cl or methyl, and none of them to Zr or Hf), ωB97M-V is off by a mean of 18 kJ/mol (4.8%), and passes the marks that were set beforehand."}, {"for": ["Al(iPr-fmd)3", "Ga(iPr-fmd)3", "In(iPr-fmd)3"], "about": "Single points, in Gaussian bases, on PBE0-D3(BJ) structures, with shared vibrational and spin–orbit terms. CCSD(T) is in a triple-zeta basis, with MP2's correction to quadruple zeta. A member may never have been made. The check that follows covers only the members that are marked as within it. On 36 measured main-group bond enthalpies (nearly all to H, halogens or alkyls, and none of them to Ga or In), ωB97M-V is off by a mean of 10 kJ/mol (3.1%), and passes the marks that were set beforehand."}], "members": [{"member": "Sc(iPr-fmd)3", "ωB97M-V": 480.9, "PBE0-D3(BJ)": 461.3, "r²SCAN-D4": 449.7, "ωB97M(2)": 488.7}, {"member": "Y(iPr-fmd)3", "note": "Without the double hybrid the functionals' values of the reaction energy still span 46 kJ/mol, and no CCSD(T) decides between them.", "ωB97M-V": 523.1, "PBE0-D3(BJ)": 492.5, "r²SCAN-D4": 477.2, "ωB97M(2)": 514.7}, {"member": "La(iPr-fmd)3", "ωB97M-V": 493.9, "PBE0-D3(BJ)": 466.4, "r²SCAN-D4": 449.4, "ωB97M(2)": 484.5}, {"member": "Cr(iPr-fmd)3", "ωB97M-V": 282.0, "PBE0-D3(BJ)": 260.7, "r²SCAN-D4": 296.0, "ωB97M(2)": 300.9}, {"member": "Fe(iPr-fmd)3", "note": "The methods disagree on the spin of Fe(iPr-fmd)3: the doublet is lower in ωB97M(2). Every value is for the sextet.", "ωB97M-V": 183.3, "PBE0-D3(BJ)": 178.5, "r²SCAN-D4": 209.2, "ωB97M(2)": 187.7}, {"member": "Ru(iPr-fmd)3", "ωB97M-V": 279.2, "PBE0-D3(BJ)": 271.2, "r²SCAN-D4": 279.7, "ωB97M(2)": 306.1}, {"member": "Co(iPr-fmd)3", "note": "Without the double hybrid the functionals' values of the reaction energy still span 62 kJ/mol, and no CCSD(T) decides between them. Its own record has more doubts.", "ωB97M-V": 163.6, "PBE0-D3(BJ)": 138.1, "r²SCAN-D4": 199.9, "ωB97M(2)": 248.2}, {"member": "Ir(iPr-fmd)3", "ωB97M-V": 293.0, "PBE0-D3(BJ)": 277.5, "r²SCAN-D4": 263.7, "ωB97M(2)": 306.2}, {"member": "Al(iPr-fmd)3", "ωB97M-V": 495.0, "PBE0-D3(BJ)": 454.8, "r²SCAN-D4": 440.8, "ωB97M(2)": 479.7}, {"member": "Ga(iPr-fmd)3", "ωB97M-V": 368.5, "PBE0-D3(BJ)": 349.1, "r²SCAN-D4": 336.4, "ωB97M(2)": 371.2}, {"member": "In(iPr-fmd)3", "ωB97M-V": 352.8, "PBE0-D3(BJ)": 331.7, "r²SCAN-D4": 318.2, "ωB97M(2)": 354.8}], "agreement": {"margin": 4.0, "all methods": {"on_each_member's_sign": {"agree": 11, "disagree": 0}, "on_each_pair's_order": {"agree": 48, "disagree": 6, "too_close_to_tell": 1}}, "PBE0-D3(BJ) against ωB97M-V": {"on_each_member's_sign": {"agree": 11, "disagree": 0}, "on_each_pair's_order": {"agree": 52, "disagree": 1, "too_close_to_tell": 2}, "mean_difference": -21.2, "mean_absolute_difference_as_percent_of_the_mean_size": 6.0, "mean_absolute_difference_in_changes_between_members_as_percent_of_their_mean_size": 7.6}, "r²SCAN-D4 against ωB97M-V": {"on_each_member's_sign": {"agree": 11, "disagree": 0}, "on_each_pair's_order": {"agree": 49, "disagree": 3, "too_close_to_tell": 3}, "mean_difference": -17.7, "mean_absolute_difference_as_percent_of_the_mean_size": 8.9, "mean_absolute_difference_in_changes_between_members_as_percent_of_their_mean_size": 23.7}, "ωB97M(2) against ωB97M-V": {"on_each_member's_sign": {"agree": 11, "disagree": 0}, "on_each_pair's_order": {"agree": 49, "disagree": 3, "too_close_to_tell": 3}, "mean_difference": 11.6, "mean_absolute_difference_as_percent_of_the_mean_size": 4.9, "mean_absolute_difference_in_changes_between_members_as_percent_of_their_mean_size": 18.1}}}]}